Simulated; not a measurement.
{"property": "XPS core-level shifts at a defect", "host": "bixbyite In₂O₃", "formula": "In2O3", "space_group": "Ia-3", "defect": "C on a site of O", "symbol": "C_O(+2)", "charge": 2, "series": ["Core-level shifts of the host's atoms around a guest on a site of O in bixbyite In₂O₃"], "method": "Every value is calculated by DFT, and not measured, in the plane-wave PAW program VASP 6.6.1. The cell has 160 sites, on a lattice from r²SCAN in our DFT code, with one mean-value k-point, a cutoff of 410 eV and the PAW files C, In_d and O. The start is the lowest state of this charge in an earlier search of many sites, shapes and spins, in r²SCAN and HSE06. Its relaxation is in the meta-GGA r²SCAN, as a closed shell. That state's bonds, charges and core levels are used to choose at most three atoms, within 5.5 Å of the defect. On that structure, r²SCAN, the screened hybrid HSE06 and the GGA PBEsol give each one's binding energy as the difference of two total energies (ΔSCF), without and with a whole core hole. Its electron leaves the cell, the valence electrons relax, and the atoms and the other core electrons are held. The hole has no spin, and there is no spin–orbit coupling. Such an energy holds a constant of the PAW file, so only its shift is given, from a reference in the same supercell. Our own code aligns each cell with the perfect one by its far atoms' core levels, and takes out the potential of a charged defect's images, as Kumagai and Oba's point charges (Phys. Rev. B 89, 195205) in the crystal's calculated static permittivity. Bader charges are from critic2, with the smooth valence density summed in the whole density's basins, so they can differ from all-electron ones. The warm-ups start from neutral atoms' density, which in a charged cell draws a harmless warning from VASP's mixer (BRMIX).", "definitions": "A positive shift is to a higher binding energy. It's that between two peaks of one sample, with one Fermi level, in the limit of few defects. A defect that moves the Fermi level also moves all the peaks together, which isn't counted. A charged defect's own potential is counted, with no screening by free carriers or by a nearby defect of the other sign. The initial-state part is from the Kohn–Sham core level in the ground state, and the screening part is the rest, which is negative where the electrons screen the hole better than at the reference. The final state is the one that an SCF with a closed shell reached, and there are no satellites, widths or intensities. Few atoms lie beside a dilute defect, so a shift doesn't show that its peak could be seen. A small v is a vacancy.", "lab_check": "This method missed its lab check, whose mark was a mean miss of 25%. On 36 shifts of a host's atom with one or two known bonds changed, r²SCAN's mean miss was 0.63 eV, or 56% of the measured shifts' mean size (59% in HSE06 and 52% in PBEsol). Of the 34 that were measured at 0.3 eV or more, it gave 33 the right sign and 1 almost no shift, but it gave the smaller shift of Si–H in silicon the wrong sign. All are lines of O, C, Si, Ge or As, so no metal's line was checked, and none was measured at a lone defect in a bulk crystal. They are of the same bond at a surface, at an interface or in a film, where its strain, screening and charge differ. Our shift was too large in 13 of the 14 where our defect was charged (mostly O–H), and too small in 15 of the 22 where it was neutral. On 6 shifts between two forms of a guest, mostly in heavily doped or implanted samples, r²SCAN's mean miss was 2.55 eV (89%), with every sign right. Most of that miss is from two shifts in SiO₂ between forms of opposite charge, which it made about 2.5 times too large.", "known_error": "In our tests in r²SCAN, a cell about twice as large moved 35 shifts at 16 charged defects by a mean 0.02 eV (1.5% of their mean size) and at most 0.08, and 12 shifts at 6 neutral ones by a mean 0.04 eV (6%) and at most 0.15, at a deep defect in silicon. A cutoff of 600 eV with harder PAW files for the light elements moved 20 shifts by a mean 0.01 eV (0.7%). Like atoms' core levels in the perfect cells differ by up to 0.04 eV, and mostly by under 0.01, so a shift of under 0.1 eV means little. Searching 61 defects again, with three times the random moves, found a lower state at 7 of their 183 stable charges (4%).", "notes": ["C's own line isn't given, as this defect is the reference for C's other forms in this crystal."], "lines": [{"line": "O 1s", "atom": "O2", "which": "the O whose bonds the defect changes most, or one of several such, which is on or near a site of its own, 1.3 Å from the nearest part of the defect", "neighbours_in_r²SCAN": "1 C at 1.28 Å and 2 In at 2.34 to 2.39 Å", "Bader_charge_in_r²SCAN_e": -1.27, "against": "the line of O in the perfect crystal", "note": "With the hole the lowest empty level lies only 0.20 eV in PBEsol above the highest filled one, at this k-point, and the far atoms feel only part of the charge that they do of a hole in the perfect crystal (72% in PBEsol). So some charge may have fallen towards that hole, or another final state may lie close by, and this shift is less sure.", "shift_eV": {"r²SCAN": 3.44, "HSE06": 3.48, "PBEsol": 3.31}, "agreement_between_methods": "The three methods agree on the sign. They span 0.17 eV, or 5% of their mean size.", "parts_in_r²SCAN_eV": {"initial_state": 2.99, "screening": 0.45}, "alignment_and_images_included_in_r²SCAN_eV": 0.61, "reference_sites_in_r²SCAN": [{"neighbours": "4 In at 2.13 to 2.23 Å", "Bader_charge_e": -1.29}]}, {"line": "In 3d", "atom": "In6", "which": "the In whose bonds the defect changes most, or one of several such, which is on or near a site of its own, 2.2 Å from the nearest part of the defect", "neighbours_in_r²SCAN": "4 O at 2.05 to 2.21 Å and 1 C at 2.21 Å", "Bader_charge_in_r²SCAN_e": 1.75, "against": "the line of In on the same kind of site in the perfect crystal", "shift_eV": {"r²SCAN": 0.87, "HSE06": 0.87, "PBEsol": 0.9}, "shift_from_the_mean_line_of_all_its_sites_eV": {"r²SCAN": 0.83, "HSE06": 0.83, "PBEsol": 0.87}, "agreement_between_methods": "The three methods agree on the sign. They span 0.03 eV, or 3% of their mean size.", "parts_in_r²SCAN_eV": {"initial_state": 1.15, "screening": -0.28}, "alignment_and_images_included_in_r²SCAN_eV": 0.61, "reference_sites_in_r²SCAN": [{"is_this_atom's": true, "share": 0.25, "neighbours": "6 O at 2.18 Å", "Bader_charge_e": 1.94, "shift_from_the_mean_eV": -0.04}, {"share": 0.75, "neighbours": "6 O at 2.13 to 2.23 Å", "Bader_charge_e": 1.93, "shift_from_the_mean_eV": 0.01}]}], "structure_in_r²SCAN": {"shape": "One C lies between the sites, with 2 O at 1.28 to 1.31 Å and 2 In at 2.21 to 2.59 Å. A 4-fold site of O is empty, 2.30 Å from the C. Of the host's other atoms, these have drawn apart: In–O from 2.23 to 3.11 Å and O–In from 2.18 to 2.90 Å.", "largest_force_eV_per_Å": 0.03, "nearest_and_most_shifted_atoms": {"columns": "atom, x, y and z (Å from the defect's middle), Bader charge (e), and initial-state shift (eV; In 3d and O 1s) from its own site in the perfect crystal, or for one of the defect's own atoms from its reference", "rows": ["C1 -0.664 0.244 -0.910 +1.21 –", "O2 0.186 1.151 -1.200 -1.27 +2.99", "O3 -1.807 0.348 -1.542 -1.28 +2.87", "In4 1.959 0.955 0.320 +1.38 +0.95", "In5 1.522 -1.488 2.439 +1.54 +0.65", "In6 -0.775 -1.745 0.050 +1.75 +1.15", "In7 -0.832 1.003 2.232 +1.81 +1.03", "In8 -0.780 1.019 -3.382 +1.89 +1.28", "O9 0.564 2.422 1.310 -1.26 +1.11", "O10 0.213 -0.126 3.650 -1.27 +0.73", "O11 -2.101 -0.568 1.343 -1.27 +1.07", "O12 0.280 -2.991 1.294 -1.26 +0.96", "O13 2.929 -0.337 -1.030 -1.26 +0.57", "In14 -3.461 0.691 0.079 +1.93 +0.93", "O15 -2.200 2.179 0.938 -1.27 +0.87", "O16 0.580 -2.576 -1.488 -1.28 +0.59", "In17 -0.773 3.570 0.073 +1.88 +1.16", "O18 0.749 2.224 -4.112 -1.26 +1.15"]}, "primitive_cell_Å": ["5.0785 5.0785 5.0785", "5.0785 -5.0785 -5.0785", "-5.0785 5.0785 -5.0785"], "supercell_matrix": [[-1, 1, 0], [-1, -1, -2], [-1, -2, -1]], "nearest_image_Å": 14.4}, "run_times": ["r²SCAN relaxation in VASP, with core levels and a triplet's single point (160 atoms): 2,293 s on 16 vCPUs (AMD EPYC).", "r²SCAN relaxation of the perfect cell in VASP, with core levels and Bader charges (160 atoms): 545 s on 16 vCPUs (AMD EPYC).", "r²SCAN single point in VASP, and its Bader charges in critic2, 2 runs (160 atoms): 526 to 965 s each on 16 vCPUs (AMD EPYC).", "r²SCAN single points without a core hole and with each, in VASP, from a semilocal warm-up, 3 runs (160 atoms): 1,473 to 2,514 s each on 16 vCPUs (AMD EPYC, Intel Xeon).", "HSE06 single point without a core hole, in VASP, from a semilocal warm-up, 2 runs (160 atoms): 1,614 to 4,304 s each on 16 vCPUs (AMD EPYC, Intel Xeon).", "HSE06 single point with a core hole, in VASP, from a semilocal warm-up, 5 runs (160 atoms): 1,408 to 2,764 s each on 16 vCPUs (AMD EPYC, Intel Xeon).", "PBEsol single points without a core hole and with each, in VASP, from a semilocal warm-up, 3 runs (160 atoms): 446 to 1,126 s each on 16 vCPUs (AMD EPYC).", "PBEsol single point without a core hole, in VASP, from a semilocal warm-up (160 atoms): 215 s on 16 vCPUs (AMD EPYC)."]}